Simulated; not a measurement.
{"formula": "RaWF6", "space_group": "C2/m", "property": "effective masses", "method": {"name": "r²SCAN+U without spin–orbit coupling or phonons, as the bare bands' conductivity masses, averaged over each edge's carriers at 300 K", "program": "The DFT code and BoltzTraP2 26.3.1"}, "notes": ["A carrier's mass is the harmonic mean over directions.", "The distance to the next band is the least at one k-point, among the states within 0.1 eV of the edge.", "A density-of-states mass is that of one band with both spins which would hold as many carriers.", "Spin–orbit coupling on its heavy atoms can change the masses markedly.", "The moments are held in their order, which a real crystal may have lost at 300 K. Another order, even of nearly the same energy, can halve or double a heavy mass.", "Values are capped at 50 mₑ. A heavier mass is only rough, and the interpolation's noise can make it far too light.", "These masses can depend strongly on the U, and with the same U two codes differed by a quarter in one of our tests. Real carriers in such a crystal may hop as small polarons, which are left out.", "Coordinates of k are in the reciprocal axes of the conventional cell.", "The remaining notes are on the crystal's structure and ground state.", "Rough estimates, from structures that learned potentials relaxed, put some other structures of this formula higher, and DFT didn't calculate them.", "Nearly all the compounds of Ra from which the hull is built are copies of like elements' compounds, so a missing competing phase is likelier than usual.", "The gap in r²SCAN+U may be too narrow, but a U on Mo or W can also open a gap in a crystal that is really a metal.", "The magnetic orders were compared without spin–orbit coupling, which is strong on W, and can change which is lowest.", "r²SCAN+U can choose the wrong magnetic order, or give one to a crystal that really has none.", "With a U, an order of the d orbitals can distort a crystal far more than it really does."], "caution": "Some of these results are doubtful; see the notes after them.", "structure": {"cell": {"a": 6.851, "b": 7.748, "c": 4.894, "beta": 101.12}, "sites": [["Ra", "2a", 0, 0, 0], ["W", "2d", 0, 0.5, 0.5], ["F", "4i", 0.2164, 0, 0.5663], ["F", "8j", 0.1045, 0.3256, 0.7786]], "relaxed_in": "r²SCAN+U (U = 3 eV on W)", "starting_structure": "a guess, made by putting other elements into another crystal's structure, with its cell estimated from like compounds, by learned potentials and a fit to DFT's volumes"}, "values": {"electron_mass_mₑ": "over 50", "electron_masses_by_direction_mₑ": {"at 6° from the normal to the ab plane": "over 50", "along b": "over 50", "at 6° from a": "over 50"}, "electron_density_of_states_mass_mₑ": 19, "effective_density_of_conduction_states_at_300_K_per_cm3": 2.1e+21, "conduction_bottom_at": "zone-boundary point k = (0.5, 0.5, −0.5)", "distance_to_the_next_conduction_band_of_its_spin_eV": 2.03, "distance_to_the_conduction_bottom_of_the_other_spin_eV": 1.0, "hole_mass_mₑ": 31, "hole_masses_by_direction_mₑ": {"at 5° from the normal to the ab plane": 17, "at 5° from a": 34, "along b": "over 50"}, "hole_density_of_states_mass_mₑ": 23, "effective_density_of_valence_states_at_300_K_per_cm3": 2.9e+21, "valence_top_at": "near k = (0.3, 0.05, 0.09)", "distance_to_the_next_valence_band_of_its_spin_eV": 0.0, "distance_to_the_valence_top_of_the_other_spin_eV": "over 3"}, "ground_state": {"method": "r²SCAN+U", "program": "dft", "energy_above_hull_meV_per_atom": 0, "magnetic_order": "ferromagnetic", "kind_of_order_is_decided_in_this_method": false}, "notes_on_the_results": {"notes": ["Electrons, whose edge lies at the zone-boundary point k = (0.5, 0.5, −0.5): 57 mₑ at 6° from the normal to the ab plane, 67 along b and 140 at 6° from a, with a harmonic mean of 75. Their density-of-states mass, that of one band with both spins which would hold as many carriers as all their valleys do, is 19.4 mₑ. At the edge's own wavevector, the next band of its spin lies 3.32 eV higher. Among the states within 0.1 eV of the edge, that vertical distance falls to about 2.03 eV. The other spin's edge lies about 1.00 eV higher.", "Holes, whose edge lies at a point near k = (0.3, 0.05, 0.09): 16.9 mₑ at 5° from the normal to the ab plane, 34.4 at 5° from a and 140 along b, with a harmonic mean of 31.5. Their density-of-states mass, that of one band with both spins which would hold as many carriers as all their valleys do, is 23.5 mₑ. At the edge's own wavevector, the next band of its spin lies 0.07 eV lower. Among the states within 0.1 eV of the edge, that vertical distance falls to zero. The other spin's edge lies about 3.23 eV lower.", "The remaining notes are on the crystal's structure and ground state.", "The crystal's relaxation began in space group R-3m with 8 atoms in the primitive cell, and didn't keep that symmetry.", "The magnetic order is undecided, since the lowest states are too close to rank with confidence."], "on_the_method": {"known_error": "We have no test on magnets or on bands as narrow as its electrons' and holes', whose masses depend strongly on the functional and the U, and whose real carriers often hop as small polarons."}}, "run_times": {"this_property": ["r²SCAN+U single point with band energies, 5 runs (8 atoms, 324 k-points, spin-polarised): from 22 s (bands at 125 k-points) to 48 s (bands at 320 k-points) on 16 vCPUs (Intel Xeon), summing to 2.8 min.", "BoltzTraP2, band interpolation and Boltzmann transport (8 atoms, 3 bands, 388 irreducible k-points): 6 s on 4 vCPUs (Intel Xeon).", "Together these used 45 vCPU-minutes."]}}